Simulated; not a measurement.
{"formula": "Cu7Ag", "space_group": "C2/m", "property": "plasma frequency and Fermi velocity", "method": {"name": "r²SCAN", "program": "The DFT code and BoltzTraP2 26.3.1", "known_error": "In our tests on 28 metals, its plasma frequencies missed the measured ones by 13% in the median and were mostly too high, most of all in the magnets Fe and FeSn, at 1.7 and 2.6 times the measured."}, "notes": ["BoltzTraP2 interpolated the bands from 12721 irreducible k-points. The sums over the Fermi surface are at 300 K, without spin–orbit coupling. The plasma frequency is Drude's, unscreened. All electrons are taken to have one mean free path λ, which isn't calculated. Correlations that make electrons heavier are left out."], "structure": {"cell": {"a": 10.991, "b": 2.618, "c": 8.626, "beta": 128.06}, "sites": [["Cu", "2a", 0, 0, 0], ["Cu", "4i", 0.131, 0, 0.3676], ["Cu", "4i", 0.2587, 0, 0.7651], ["Cu", "4i", 0.3751, 0, 0.1208], ["Ag", "2d", 0, 0.5, 0.5]], "relaxed_in": "r²SCAN", "starting_structure": "a calculated one from the Open Quantum Materials Database"}, "values": {"plasma_frequency_eV": 8.52, "rms_fermi_velocity_1e5_m_per_s": 10.9, "resistivity_times_mean_free_path_1e-16_ohm_m2": 7.56, "lowest_plasma_frequency_eV": 8.48, "highest_plasma_frequency_eV": 8.54, "resistivity_times_mean_free_path_along_best_axis_1e-16_ohm_m2": 7.35, "resistivity_times_mean_free_path_along_worst_axis_1e-16_ohm_m2": 7.76}, "ground_state": {"method": "r²SCAN", "program": "dft", "energy_above_hull_meV_per_atom": 58, "magnetic_order": "none"}, "notes_on_the_results": {"notes": ["The plasma frequency is 8.54 eV at 10° from [101], 8.53 along b and 8.48 at 7° from [10−1], with a root mean square of 8.52. On their own k-mesh, these sums have 0.28 states per eV and atom at the Fermi level.", "The resistivity times λ is 7.35 × 10⁻¹⁶ Ω m² along b, 7.58 at 12° from the normal to the ab plane and 7.76 at 12° from a, with a harmonic mean of 7.56.", "The remaining notes are on the crystal's structure and ground state.", "Another structure of this formula, one from OQMD in space group Pmmm, lies 7 meV per atom below the crystal."]}, "run_times": {"this_property": ["r²SCAN single point with band energies, 27 runs (8 atoms, 450 k-points): from 12 s (bands at 205 k-points) to 42 s (bands at 908 k-points) on 16 vCPUs (AMD EPYC), summing to 9.4 min.", "BoltzTraP2, band interpolation and Boltzmann transport, 3 runs (8 atoms, 7 bands): from 14 s (205 irreducible k-points) to 27 s (1,574 irreducible k-points) on 4 vCPUs (Intel Xeon), summing to 57 s.", "BoltzTraP2, band interpolation and Boltzmann transport, 2 runs (8 atoms, 7 bands): 58 s (4,446 irreducible k-points) and 7.8 min (12,721 irreducible k-points) on 32 vCPUs (Intel Xeon).", "Together these used 7.2 vCPU-hours."]}}